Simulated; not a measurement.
{"material": "amorphous Al₀.₉Nd₀.₁O₁.₀₉N₀.₂₇ on SiGe", "family": "amorphous insulators on silicon, germanium and other cubic channels", "design": {"channel": "SiGe", "host": "Al", "guest": "Nd", "share": 0.1, "nitrogen": 0.2}, "what": "one cell of amorphous Al₀.₉Nd₀.₁O₁.₀₉N₀.₂₇", "formula": "Al47Nd5N14O57", "method": "Quenched from the melt with the learned potential PET-MAD, which also gave the vibrations, and relaxed with its cell in r²SCAN (our DFT code). The gap with vibrations is from one snapshot, so its difference from the gap at rest is noisy. A gap is at Γ. It passes over one filled level for every 20 anions, and up to as many empty ones that are spread over fewer than ten atoms. Our DFT code is version 0.2.0, and VASP is version 6.6.1, in our patched build r10. PET-MAD gives forces in two ways, as the gradient of its energy and by a quicker direct prediction, which needn't agree with it. This cell was quenched with the gradient, and the glasses in the method's own check against measurements with the direct forces. The optical permittivity is from r²SCAN in VASP.", "check_against_measurements": {"summary": "This method failed its check, against internal photoemission from one group on 12 channels and photoemission from seven groups on silicon. Between channels, a change in the insulator's conduction edge over the channel's valence edge was 0.68 eV off (root mean square), where 0.5 was allowed and predicting no change gives 0.70. A change of insulator was 0.69 eV off for electrons, against 0.64, and 0.87 for holes, against 0.92. Without silica, both were about twice as far off as predicting no change. Against internal photoemission, the conduction edges of insulators other than silica lay 0.5 eV too low on silicon, on average, and 0.5 eV too high on germanium. Barriers for holes were 0.7 eV too high on average, and Al₂O₃'s and HfO₂'s on silicon 0.9 to 2.3 eV too high. Nine of the alloy channels weren't compared, SiGe among them. The channel's gap, which the barrier for electrons subtracts, is unchecked, as are the density, the permittivity and the bonds.", "properties": {}}, "known_limit": "Where our DFT code holds a lanthanide's 4f shell in the core, it uses pslibrary's PAW files with an added f projector. That projector was set by agreement with VASP, so a repeat in VASP isn't wholly independent.", "caveats": ["The learned potential treated Nd as La. DFT has Nd with its 4f shell in the core, so the edges leave out any 4f levels.", "By our own rule, a cell is partly crystallised if its cations' strongest Bragg peak is over half a perfect crystal's. Glassy ones have 0.15 to 0.4 of it, and some lie between.", "The hybrid's gaps of these glasses can miss those of real films by about 2 eV either way. Silica's is 9.9 eV against a measured 8.9 (Afanas'ev and Stesmans, 2000)."], "quench_ps": 13.8, "partly_crystallised": false, "density_g_cm3": 3.627, "optical_permittivity_zz": 3.248, "gap_ev": {"r2scan": 3.614, "hse06": 4.533, "dielectric_dependent_pbe0": 5.778, "dielectric_dependent_pbe0_with_vibrations": 5.65}, "cations": {"Al": {"anions_around": 4.277, "median_bond_angstrom": 1.823}, "Nd": {"anions_around": 7.0, "median_bond_angstrom": 2.473}}, "largest_force_left_ev_angstrom": 0.054, "structure_from_learned_potential": {"lattice_angstrom": [[11.252, 0.0, 0.0], [0.0, 11.252, 0.0], [0.0, 0.0, 11.252]], "sites_fractional": [["O", 0.3273, 0.4274, 0.0542], ["O", 0.1847, 0.0188, 0.5461], ["N", 0.1356, 0.6569, 0.3544], ["O", 0.5011, 0.0738, 0.8581], ["Al", 0.6269, 0.2104, 0.1383], ["O", 0.3797, 0.1578, 0.644], ["Al", 0.3537, 0.0757, 0.7813], ["O", 0.6936, 0.6528, 0.3519], ["Al", 0.5795, 0.9786, 0.9672], ["O", 0.359, 0.5428, 0.2577], ["O", 0.5747, 0.7345, 0.5611], ["O", 0.6767, 0.5141, 0.9699], ["Al", 0.7621, 0.7428, 0.6448], ["N", 0.0385, 0.7962, 0.1204], ["Al", 0.8767, 0.7468, 0.1169], ["N", 0.3329, 0.2383, 0.8575], ["Al", 0.0981, 0.0696, 0.4172], ["Al", 0.3615, 0.8126, 0.8453], ["Al", 0.1711, 0.2465, 0.8422], ["Al", 0.1055, 0.0877, 0.664], ["Al", 0.7785, 0.1165, 0.8985], ["Nd", 0.8685, 0.0334, 0.2195], ["Al", 0.153, 0.1357, 0.159], ["Al", 0.1805, 0.3422, 0.411], ["O", 0.9592, 0.0493, 0.6405], ["Al", 0.3919, 0.2179, 0.296], ["Al", 0.8517, 0.8517, 0.8616], ["O", 0.5231, 0.9609, 0.1319], ["Al", 0.0973, 0.3848, 0.6543], ["O", 0.2404, 0.765, 0.9323], ["N", 0.3391, 0.318, 0.4115], ["Al", 0.7653, 0.3813, 0.9758], ["O", 0.9482, 0.3601, 0.6444], ["N", 0.7599, 0.8962, 0.585], ["Nd", 0.5436, 0.4774, 0.1429], ["O", 0.302, 0.1989, 0.1619], ["Al", 0.0404, 0.7082, 0.7029], ["Al", 0.4039, 0.4651, 0.3928], ["O", 0.9929, 0.5865, 0.6201], ["O", 0.8867, 0.7596, 0.7395], ["O", 0.4175, 0.6774, 0.7917], ["O", 0.3188, 0.4501, 0.702], ["Al", 0.6404, 0.2883, 0.6471], ["Al", 0.0886, 0.757, 0.9658], ["N", 0.4265, 0.0643, 0.3671], ["O", 0.5507, 0.9939, 0.5898], ["O", 0.0644, 0.8414, 0.6175], ["N", 0.9973, 0.1919, 0.1776], ["O", 0.7181, 0.1537, 0.6862], ["O", 0.5426, 0.7104, 0.1568], ["O", 0.055, 0.6355, 0.8639], ["Al", 0.0673, 0.6591, 0.2122], ["Al", 0.6157, 0.8755, 0.5083], ["O", 0.9102, 0.7748, 0.444], ["O", 0.2108, 0.6865, 0.6639], ["O", 0.149, 0.2394, 0.6824], ["O", 0.3238, 0.9177, 0.7328], ["O", 0.3004, 0.8339, 0.4586], ["N", 0.5312, 0.2838, 0.2497], ["Al", 0.6239, 0.3146, 0.38], ["O", 0.7712, 0.8356, 0.1838], ["Al", 0.236, 0.4805, 0.1775], ["Al", 0.2744, 0.5564, 0.5922], ["Al", 0.4418, 0.8246, 0.115], ["O", 0.0072, 0.8774, 0.8944], ["Al", 0.2905, 0.6994, 0.3556], ["Nd", 0.8699, 0.2106, 0.5303], ["Al", 0.9886, 0.2462, 0.0224], ["O", 0.3625, 0.5999, 0.4702], ["O", 0.7232, 0.3357, 0.1204], ["N", 0.1595, 0.4588, 0.5259], ["O", 0.6673, 0.6935, 0.7703], ["N", 0.3133, 0.8242, 0.2198], ["O", 0.905, 0.628, 0.2179], ["O", 0.922, 0.5127, 0.4149], ["Al", 0.3399, 0.2714, 0.0232], ["O", 0.1465, 0.5811, 0.0975], ["Al", 0.3107, 0.9463, 0.344], ["Al", 0.3774, 0.3058, 0.7115], ["Al", 0.1662, 0.8956, 0.1686], ["Al", 0.6871, 0.0018, 0.69], ["O", 0.8253, 0.7272, 0.9672], ["N", 0.9346, 0.121, 0.9328], ["O", 0.4641, 0.8569, 0.9557], ["Al", 0.6499, 0.7666, 0.2542], ["Al", 0.8549, 0.4885, 0.6293], ["O", 0.6759, 0.0979, 0.0269], ["Al", 0.0613, 0.0219, 0.9252], ["O", 0.1398, 0.3975, 0.2668], ["N", 0.9261, 0.3971, 0.9983], ["Al", 0.6221, 0.5804, 0.4936], ["O", 0.5977, 0.8797, 0.3533], ["O", 0.1473, 0.245, 0.9972], ["O", 0.0793, 0.2233, 0.4409], ["Al", 0.4696, 0.1147, 0.5215], ["Al", 0.5344, 0.6505, 0.6959], ["O", 0.6801, 0.1003, 0.2557], ["Al", 0.5553, 0.0123, 0.2769], ["O", 0.5653, 0.4681, 0.3895], ["N", 0.724, 0.9586, 0.8506], ["Al", 0.9276, 0.9053, 0.5369], ["O", 0.1658, 0.0699, 0.813], ["O", 0.1103, 0.4096, 0.8175], ["Nd", 0.2674, 0.5517, 0.8847], ["O", 0.8459, 0.5184, 0.7964], ["Al", 0.2228, 0.8587, 0.5974], ["O", 0.7402, 0.3853, 0.5902], ["Nd", 0.9158, 0.3865, 0.2393], ["O", 0.7779, 0.2973, 0.3626], ["Al", 0.0574, 0.5726, 0.4697], ["N", 0.1711, 0.016, 0.2848], ["O", 0.5419, 0.5215, 0.6169], ["Al", 0.981, 0.4856, 0.8757], ["Al", 0.8487, 0.6496, 0.3849], ["O", 0.7092, 0.2645, 0.8837], ["O", 0.9486, 0.0152, 0.4151], ["O", 0.5758, 0.2331, 0.5101], ["Al", 0.5486, 0.229, 0.8806], ["O", 0.5048, 0.2699, 0.0238], ["O", 0.1542, 0.0072, 0.0532], ["O", 0.7689, 0.61, 0.5597], ["O", 0.5289, 0.315, 0.7502], ["Al", 0.7491, 0.6154, 0.8778]]}, "structure_after_r2scan": {"lattice_angstrom": [[11.566, 0.035, 0.018], [0.035, 10.993, 0.133], [0.018, 0.133, 11.155]], "sites_fractional": [["O", 0.3192, 0.4308, 0.035], ["O", 0.1723, 0.0207, 0.5487], ["N", 0.1381, 0.6663, 0.3612], ["O", 0.5081, 0.0708, 0.8497], ["Al", 0.6299, 0.2126, 0.1388], ["O", 0.3836, 0.1633, 0.6382], ["Al", 0.3706, 0.0744, 0.7742], ["O", 0.7033, 0.6474, 0.3521], ["Al", 0.5753, 0.9717, 0.9632], ["O", 0.3634, 0.5383, 0.2376], ["O", 0.5716, 0.7233, 0.559], ["O", 0.68, 0.5144, 0.9688], ["Al", 0.7605, 0.7462, 0.651], ["N", 0.0377, 0.8013, 0.1313], ["Al", 0.8814, 0.7476, 0.1222], ["N", 0.3233, 0.223, 0.8553], ["Al", 0.0953, 0.0812, 0.4159], ["Al", 0.3615, 0.8075, 0.8454], ["Al", 0.1656, 0.2282, 0.8423], ["Al", 0.0889, 0.0752, 0.6707], ["Al", 0.7797, 0.1081, 0.9129], ["Nd", 0.8716, 0.0343, 0.2258], ["Al", 0.1566, 0.1413, 0.1527], ["Al", 0.1775, 0.3512, 0.404], ["O", 0.9435, 0.0469, 0.6441], ["Al", 0.3914, 0.2212, 0.2868], ["Al", 0.8564, 0.8543, 0.8683], ["O", 0.5257, 0.9566, 0.1298], ["Al", 0.094, 0.3735, 0.6508], ["O", 0.2413, 0.7569, 0.9283], ["N", 0.3312, 0.3229, 0.3951], ["Al", 0.7721, 0.3827, 0.9754], ["O", 0.947, 0.3581, 0.6508], ["N", 0.7544, 0.8983, 0.5813], ["Nd", 0.5389, 0.4789, 0.1254], ["O", 0.3062, 0.2014, 0.1499], ["Al", 0.0328, 0.7115, 0.7145], ["Al", 0.405, 0.4673, 0.3781], ["O", 0.9938, 0.5917, 0.6247], ["O", 0.8813, 0.7605, 0.7448], ["O", 0.4211, 0.671, 0.7901], ["O", 0.3289, 0.4512, 0.6978], ["Al", 0.6301, 0.32, 0.6369], ["Al", 0.0973, 0.7398, 0.982], ["N", 0.4325, 0.0678, 0.3634], ["O", 0.5501, 0.9953, 0.5887], ["O", 0.0612, 0.8452, 0.6277], ["N", 0.0022, 0.1941, 0.1918], ["O", 0.7086, 0.167, 0.6678], ["O", 0.5462, 0.7062, 0.1597], ["O", 0.0552, 0.63, 0.8655], ["Al", 0.0671, 0.6576, 0.2213], ["Al", 0.6116, 0.8716, 0.5104], ["O", 0.9155, 0.7811, 0.4419], ["O", 0.2137, 0.6862, 0.6623], ["O", 0.1432, 0.227, 0.681], ["O", 0.3208, 0.9223, 0.737], ["O", 0.2999, 0.8404, 0.4657], ["N", 0.5302, 0.2871, 0.2418], ["Al", 0.624, 0.3187, 0.3709], ["O", 0.7747, 0.8355, 0.1867], ["Al", 0.2376, 0.4858, 0.1637], ["Al", 0.2736, 0.5549, 0.5865], ["Al", 0.4416, 0.8207, 0.1198], ["O", 0.0091, 0.8625, 0.9016], ["Al", 0.2876, 0.7107, 0.3616], ["Nd", 0.8648, 0.217, 0.5345], ["Al", 0.9819, 0.2383, 0.0333], ["O", 0.362, 0.598, 0.4629], ["O", 0.7271, 0.3345, 0.1199], ["N", 0.159, 0.4592, 0.5282], ["O", 0.6659, 0.6897, 0.7708], ["N", 0.3157, 0.8269, 0.2263], ["O", 0.9114, 0.6216, 0.2214], ["O", 0.9279, 0.5119, 0.4243], ["Al", 0.3524, 0.2725, 0.0111], ["O", 0.1465, 0.5979, 0.0912], ["Al", 0.3135, 0.9549, 0.3481], ["Al", 0.3835, 0.3043, 0.7192], ["Al", 0.1664, 0.8963, 0.1812], ["Al", 0.6875, 0.0109, 0.6858], ["O", 0.8265, 0.7259, 0.9736], ["N", 0.9188, 0.0931, 0.9795], ["O", 0.4607, 0.8519, 0.9566], ["Al", 0.654, 0.763, 0.2535], ["Al", 0.8617, 0.4921, 0.6265], ["O", 0.652, 0.1093, 0.0129], ["Al", 0.0521, 0.0083, 0.9456], ["O", 0.1346, 0.4157, 0.2586], ["N", 0.9278, 0.3938, 0.0019], ["Al", 0.6326, 0.573, 0.4924], ["O", 0.5976, 0.8744, 0.3533], ["O", 0.1309, 0.2324, 0.9968], ["O", 0.072, 0.2376, 0.4402], ["Al", 0.4739, 0.1219, 0.5179], ["Al", 0.5381, 0.6372, 0.6978], ["O", 0.6815, 0.0953, 0.2458], ["Al", 0.5578, 0.0101, 0.2743], ["O", 0.5626, 0.4735, 0.3833], ["N", 0.726, 0.9594, 0.8504], ["Al", 0.923, 0.9101, 0.539], ["O", 0.1294, 0.0642, 0.8227], ["O", 0.1113, 0.4042, 0.8134], ["Nd", 0.2579, 0.5509, 0.8676], ["O", 0.8482, 0.5171, 0.7978], ["Al", 0.2163, 0.8589, 0.6007], ["O", 0.7478, 0.3942, 0.5751], ["Nd", 0.917, 0.3853, 0.2441], ["O", 0.7741, 0.2933, 0.359], ["Al", 0.059, 0.5792, 0.4766], ["N", 0.1776, 0.0249, 0.2898], ["O", 0.5625, 0.5018, 0.6229], ["Al", 0.983, 0.4781, 0.8724], ["Al", 0.8507, 0.651, 0.3954], ["O", 0.7292, 0.264, 0.879], ["O", 0.9494, 0.0248, 0.4169], ["O", 0.5666, 0.2505, 0.5047], ["Al", 0.5755, 0.2204, 0.8842], ["O", 0.5078, 0.2872, 0.0086], ["O", 0.1582, 0.0032, 0.0596], ["O", 0.7748, 0.6184, 0.5596], ["O", 0.5315, 0.3086, 0.7575], ["Al", 0.7553, 0.6179, 0.8787]]}, "run_times": ["r²SCAN and HSE06 on the channel's crystal in our DFT code (8 atoms): 40 s on 16 vCPUs (AMD EPYC).", "melt and quench of the insulator on the channel with PET-MAD, 10 runs (247 atoms): 1,049 to 2,420 s each on 16 vCPUs (AMD EPYC).", "r²SCAN relaxation of the stack in our DFT code, 10 runs (247 atoms): 175 to 553 s each on 16 vCPUs (AMD EPYC, Intel Xeon).", "melt, quench and vibrations of the glass with PET-MAD, on its energy's gradient, 6 runs (123 atoms): 3,493 to 4,657 s each on 4 vCPUs (AMD EPYC).", "r²SCAN relaxation of the glass in our DFT code, 6 runs (123 atoms): 98 to 244 s each on 16 vCPUs (AMD EPYC).", "levels of the glass in our DFT code, once with HSE06 and twice with dielectric-dependent PBE0, 6 runs (123 atoms): 162 to 364 s each on 16 vCPUs (AMD EPYC, Intel Xeon)."]}